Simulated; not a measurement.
{"formula": "YZr2Co3", "space_group": "P4/mmm", "property": "plasma frequency and Fermi velocity", "method": {"name": "r²SCAN", "program": "The DFT code and BoltzTraP2 26.3.1", "known_error": "In our tests on 28 metals, its plasma frequencies missed the measured ones by 13% in the median and were mostly too high, most of all in the magnets Fe and FeSn, at 1.7 and 2.6 times the measured."}, "notes": ["BoltzTraP2 interpolated the bands from 1200 irreducible k-points. The sums over the Fermi surface are at 300 K, without spin–orbit coupling. The plasma frequency is Drude's, unscreened. All electrons are taken to have one mean free path λ, which isn't calculated. Correlations that make electrons heavier are left out.", "These are the figures of the magnetic order that is given, and can change much with that order.", "The remaining notes are on the crystal's structure and ground state.", "r²SCAN can give a metal moments that are too large, or that the real one lacks, and can choose the wrong order."], "structure": {"cell": {"a": 3.254, "c": 9.873}, "sites": [["Y", "1a", 0, 0, 0], ["Zr", "2g", 0, 0, 0.3372], ["Co", "1d", 0.5, 0.5, 0.5], ["Co", "2h", 0.5, 0.5, 0.192]], "relaxed_in": "r²SCAN", "starting_structure": "a calculated one from the Alexandria database"}, "values": {"plasma_frequency_eV": 3.79, "rms_fermi_velocity_1e5_m_per_s": 4.93, "resistivity_times_mean_free_path_1e-16_ohm_m2": 17.9, "lowest_plasma_frequency_eV": 2.86, "highest_plasma_frequency_eV": 4.18, "resistivity_times_mean_free_path_along_best_axis_1e-16_ohm_m2": 15.0, "resistivity_times_mean_free_path_along_worst_axis_1e-16_ohm_m2": 29.2, "spin_polarisation_of_current_percent": 36}, "ground_state": {"method": "r²SCAN", "program": "dft", "energy_above_hull_meV_per_atom": 0, "magnetic_order": "ferromagnetic"}, "notes_on_the_results": {"notes": ["The plasma frequency is 4.18 eV in the ab plane and 2.86 along c, with a root mean square of 3.79.", "The resistivity times λ is 15.0 × 10⁻¹⁶ Ω m² in the ab plane and 29.2 along c, with a harmonic mean of 17.9.", "The mean plasma frequency is 3.13 eV for the majority spin and 2.14 eV for the minority spin, which add in squares. In these sums the two spins have 0.29 and 0.11 states per eV and atom, with root-mean-square velocities of 4.77 and 5.34 × 10⁵ m/s. With one relaxation time, the current's spin polarisation is 36%, in favour of the majority spin."]}, "run_times": {"this_property": ["r²SCAN single point with band energies, 8 runs (6 atoms, 968 k-points, spin-polarised): from 9 s (bands at 192 k-points) to 19 s (bands at 600 k-points) on 16 vCPUs, summing to 1.9 min.", "BoltzTraP2, band interpolation and Boltzmann transport, 4 runs (6 atoms, 11 bands): from 9 s (84 irreducible k-points) to 17 s (1,200 irreducible k-points) on 4 vCPUs (AMD EPYC), summing to 45 s.", "Together these used 34 vCPU-minutes."]}}